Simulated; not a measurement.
{"title": "The binding of C–P pairs in Ru", "host": {"structure": "hexagonal close-packed", "space_group": "P6_3/mmc (194)", "sites_in_the_supercell": 96, "its_shortest_side_Å": 10.8}, "method": "Plane-wave PAW DFT in VASP 6.6.1, at 0 K and with no zero-point energy, in one periodic supercell of the ideal crystal. The learned potential PET-MAD proposed starts, and r²SCAN relaxed them. PBEsol and RPBE are single points on those structures, scaled to each one's own volume, and might themselves prefer others. All three share r²SCAN's corrections for a denser k-mesh and for elastic images. Relaxations were at a fixed lattice, at 420 eV on a 3×3×2 shifted mesh. The pairs' began shaken, and any symmetry that they nearly ended with was then made exact. The guests' values are from final single points at 500 eV, on a 4×4×4 shifted mesh, with Gaussian smearing of 0.2 eV extrapolated to none. The denser mesh is 6×6×6 shifted, with r²SCAN's density held, so VASP warns of its stress and forces, which aren't used. The ratios of the host's axes are r²SCAN's in our DFT code, another code. The potential relaxed 35 placings of the pair, and r²SCAN 5 of those: the nearest few, and the potential's lowest. So a lower form, or a bound one further apart, can have been missed. Sites are compared without the correction for images, with a replaced atom going to the bulk. No run with a guest had spin.", "definitions": "A binding energy is the total energy of the two lone guests' cells, less that of the pair's cell and the perfect one, so it's positive where they attract. It's corrected for each cell's elastic energy with its periodic images, by point dipoles in an anisotropic continuum, from r²SCAN's stresses and stiffness in all three methods. Each guest is on the site that r²SCAN found lowest for it alone, of those listed as tried, and may shift in a pair. Only the lowest place of each sort is given, and another, such as a second kind of void, can lie within 0.03 eV. The host lacks only the atoms that the guests replace. No further vacancy, antisite or third guest takes part, and nothing precipitates, though any of those may lie far lower. Spins are collinear, with no spin–orbit coupling. A relaxation volume is that by which the free crystal would swell, and a moment is that in the atom's own sphere. A guest's neighbours are the host's atoms up to 0.35 Å beyond its nearest. A lone guest's offset of under 0.1 Å from its site may only be left from a shaken start.", "lab_check": "Pairs of a substitutional and an interstitial guest missed our mark against measurements. For O with Ti, V and Ta in Nb, r²SCAN binds too weakly by 0.19, 0.14 and 0.24 eV (27, 25 and 80%), so its mean error is 37% of their mean binding, where the mark was 30%. The signs and the order are right. Those measurements (Lauf and Altstetter, Acta Metall. 27, 1979) rest on a model of trapping in alloys of a few per cent. No other host, and no interstitial but O, was checked.", "known_errors": "The cell's size is probably the largest error. Going from 108 to 256 atoms moved r²SCAN's binding energy of the closest pair by 0.004 eV (2%) for Al–Al in Cu and 0.005 (10%) for Cu–Cu in Al, but by 0.08 (48%) for Ti–O in Al, whose greatest fell by 0.06 (60%). So one of under about 0.1 eV may be the cell's, even where the methods agree. Relaxing at the coarser settings can leave 0.02 eV, which is 20% of a weak binding of 0.1 eV. In five cases, denser meshes moved r²SCAN's by up to 0.024 eV (at most 14% of a case's largest), and the other two methods', with the shared correction, by up to 0.04 (at most 42%). In two, a higher cutoff with harder datasets moved them by up to 0.008 eV (5%). Those tests moved a lone guest's relaxation volume by up to 1.3 Å³ (20%). A harder search with the same potential, from another seed, found no lower pair in 6 of 6 cases. All these tests were in Al or Cu, but for one of the self-consistent mesh in Mo. Halving the smearing moves a binding energy by 0.005 eV on average (5% of a weak one), and by up to 0.025. No second code has repeated these values.", "host's_volume_per_atom_Å³": {"r²SCAN": 13.56, "PBEsol": 13.33, "RPBE": 13.97}, "lone_guests_in_r²SCAN": {"C": {"site": "between the sites", "other_sites_tried_eV_above_it": {"off-centre in a vacancy of Ru": 1.87}, "neighbours_Å": "6 Ru at 2.00", "Bader_charge": -0.84, "relaxation_volume_Å³": 8.0, "principal_elastic_dipoles_eV": [16.3, 16.3, 17.9]}, "P": {"site": "in place of Ru", "other_sites_tried_eV_above_it": {"between the sites": 3.02}, "neighbours_Å": "6 Ru at 2.63, 6 Ru at 2.73", "off_its_site_Å": 0.0, "Bader_charge": -0.35, "relaxation_volume_Å³": -1.3, "principal_elastic_dipoles_eV": [-2.8, -2.8, -2.5]}}, "pairs": [{"distance_Å": 1.71, "binding_energy_eV": {"r²SCAN": 0.279, "PBEsol": 0.103, "RPBE": 0.225}, "of_which_the_corrections_eV": {"for_images": -0.002, "to_the_densest_mesh": -0.026}, "r²SCAN": {"shared_neighbours": 0, "change_in_relaxation_volume_Å³": 0.7, "host's_largest_move_Å": 0.09, "C": {"neighbours_Å": "3 Ru at 1.97", "Bader_charge": -1.16}, "P": {"neighbours_Å": "3 Ru at 2.26", "off_its_site_Å": 0.62, "Bader_charge": 0.64}}}, {"distance_Å": 1.74, "binding_energy_eV": {"r²SCAN": 0.39, "PBEsol": 0.313, "RPBE": 0.321}, "of_which_the_corrections_eV": {"for_images": -0.014, "to_the_densest_mesh": -0.05}, "r²SCAN": {"shared_neighbours": 0, "change_in_relaxation_volume_Å³": -1.0, "host's_largest_move_Å": 0.16, "C": {"neighbours_Å": "2 Ru at 2.04, 1 Ru at 2.10, 1 Ru at 2.11", "Bader_charge": -1.18}, "P": {"neighbours_Å": "1 Ru at 2.24, 1 Ru at 2.39, 1 Ru at 2.42, 1 Ru at 2.49, 1 Ru at 2.53", "off_its_site_Å": 0.57, "Bader_charge": 0.51}}}, {"distance_Å": 3.48, "binding_energy_eV": {"r²SCAN": 0.089, "PBEsol": 0.074, "RPBE": 0.08}, "of_which_the_corrections_eV": {"for_images": -0.009, "to_the_densest_mesh": -0.026}, "r²SCAN": {"shared_neighbours": 3, "change_in_relaxation_volume_Å³": 0.1, "host's_largest_move_Å": 0.14, "C": {"neighbours_Å": "1 Ru at 1.99, 4 Ru at 2.00, 1 Ru at 2.01", "Bader_charge": -0.84}, "P": {"neighbours_Å": "2 Ru at 2.54, 2 Ru at 2.58, 2 Ru at 2.66, 1 Ru at 2.69, 1 Ru at 2.70, 2 Ru at 2.75, 2 Ru at 2.86", "off_its_site_Å": 0.18, "Bader_charge": -0.33}}}, {"distance_Å": 4.55, "binding_energy_eV": {"r²SCAN": 0.171, "PBEsol": 0.15, "RPBE": 0.152}, "of_which_the_corrections_eV": {"for_images": -0.009, "to_the_densest_mesh": -0.023}, "r²SCAN": {"shared_neighbours": 1, "change_in_relaxation_volume_Å³": -0.2, "host's_largest_move_Å": 0.2, "C": {"neighbours_Å": "1 Ru at 1.97, 2 Ru at 1.99, 2 Ru at 2.00, 1 Ru at 2.08", "Bader_charge": -0.83}, "P": {"neighbours_Å": "2 Ru at 2.53, 2 Ru at 2.57, 1 Ru at 2.62, 3 Ru at 2.67, 2 Ru at 2.74", "off_its_site_Å": 0.19, "Bader_charge": -0.34}}}], "greatest_binding_energy_of_these_eV": {"r²SCAN": 0.39, "PBEsol": 0.313, "RPBE": 0.321}, "the_methods'_agreement": {"r²SCAN's_lowest_form_within_0.15_Å_of_the_closest": "attracts in r²SCAN, PBEsol and RPBE", "each_method's_lowest_form": "attracts in r²SCAN, PBEsol and RPBE", "methods_that_prefer_another_form_than_r²SCAN's_by_over_0.02_eV": "none"}, "pairing_constant": {"about": "The number of pairs over the product of the lone guests' numbers, all three counted per host atom, in a dilute solution at equilibrium. It's summed over the listed forms that bind, each by its number of orientations, and has no vibrational or magnetic entropy, so it's good only to an order of magnitude at best. It's less sure where a lone guest rattles on its site, as F does in Cu, whose 24 orientations could as well count as one. The guests may not move fast enough to reach it.", "log10_at_100_°C": {"r²SCAN": 6.1, "PBEsol": 5.0, "RPBE": 5.1}, "log10_at_400_°C": {"r²SCAN": 3.7, "PBEsol": 3.2, "RPBE": 3.2}}, "atoms_near_r²SCAN's_lowest_pair_Å": "C 0.00 0.00 0.00; P 1.16 0.73 1.09; Ru 0.80 -1.14 -1.49; Ru -0.59 1.27 -1.49; Ru -0.55 -1.90 0.68; Ru -1.94 0.49 0.68; Ru 2.26 1.31 2.95; Ru 2.17 2.85 0.69; Ru 3.53 0.47 0.69; Ru -0.53 1.28 2.83; Ru 0.84 -1.08 2.83; Ru -1.91 -1.10 -1.47; Ru -0.55 2.87 0.69; Ru 2.17 1.26 -1.48; Ru 2.21 -1.90 0.69", "doubts": ["Some of these results are doubtful; see the notes after them."], "notes_on_the_results": {"doubts": ["r²SCAN's binding energy is still +0.17 eV in the farthest form, so further shells, and the guests' periodic images, may matter too."]}, "run_times": ["a reference's energy against its size, by r²SCAN in VASP (2 atoms): 155 s on 32 vCPUs (AMD EPYC).", "a reference's energy against its size, by PBEsol in VASP (2 atoms): 89 s on 32 vCPUs (AMD EPYC).", "a reference's energy against its size, by RPBE in VASP (2 atoms): 108 s on 32 vCPUs (AMD EPYC).", "a relaxation by r²SCAN at the quick settings, in VASP, 14 runs (96 to 97 atoms): 1,445 to 10,705 s each on 32 vCPUs (AMD EPYC, Intel Xeon).", "the strained host, for its stiffness, by r²SCAN in VASP, 6 runs (2 atoms): 556 to 1,048 s each on 32 vCPUs (AMD EPYC).", "tests of the perfect cell for a distortion and a moment, by r²SCAN in VASP (96 atoms): 9,716 s on 32 vCPUs (AMD EPYC).", "a single point by r²SCAN at the final settings, and on a denser mesh with its density held, in VASP, 9 runs (96 to 97 atoms): 3,997 to 24,061 s each on 32 vCPUs (AMD EPYC, Intel Xeon).", "a search with the learned potential PET-MAD, 8 runs: 31 to 195 s each on 8 vCPUs (AMD EPYC, Intel Xeon).", "a single point by PBEsol at the final settings, in VASP, 7 runs (96 to 97 atoms): 695 to 3,492 s each on 32 vCPUs (AMD EPYC, Intel Xeon).", "a single point by RPBE at the final settings, in VASP, 7 runs (96 to 97 atoms): 623 to 5,911 s each on 32 vCPUs (AMD EPYC, Intel Xeon)."]}